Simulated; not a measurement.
{"series": "dissociative adsorption, as the site changes (reaction: Sb(CH₃)₃(g) → Sb(CH₃)₂* + CH₃*; crystal: InP; face: (110); cover of the other sites: none)", "what_changes": "the site", "about": "These values are gathered from the members' own records, and the series may have further members that aren't given here. A pair of members is compared in the methods that have both. The methods disagree on it if two put it in opposite orders, each by more than any stated margin, and it's otherwise too close to tell if one is within that margin. Signs are counted likewise. A percentage is null where the mean size is within the margin. Agreement between methods doesn't show that they're right.", "quantities": [{"quantity": "the barrier from the lowest earlier minimum on the surface to the saddle, in eV", "methods_and_checks": ["Plane-wave PAW DFT on slabs in VASP 6.6.1, with no zero-point terms. A learned potential proposed the structures, r²SCAN+rVV10 converged them, and any other method is a single point on those. This sort of step missed our check against measurements. Against 3 measured activation energies of hydrides' and HCl's sticking on Si(001) and Ge(001), with zero-point terms added and the lowest of our mechanisms for each, r²SCAN+rVV10 was off by 0.33 eV on average (98% of their mean size), and too low in each. On the same structures the error was 0.26 eV (77%) in HSE06-D3(BJ), 0.21 eV (62%) in rev-vdW-DF2, 0.19 eV (57%) in RPBE. An apparent activation energy of sticking is only a rough measure of the saddle's energy from the gas. These checks, and any counts of repeated searches, are from calculations in our DFT code, another code. On our DFT code's structures for 81 cases, VASP's barriers and energies differed from that code's by a mean 0.016 eV in r²SCAN+rVV10 (1.4% of their mean size), by 0.009 eV or less in HSE06-D3(BJ) and RPBE (under 1%), and by 0.031 eV in rev-vdW-DF2 (3%). In the 38 quickest of 64 cases that were repeated whole, r²SCAN+rVV10's values differed by a median 0.013 eV (1%). But three of those searches ended with another path or site, and had values up to fourfold, or 1.5 eV, apart. RPBE has no dispersion term, so can put a state that dispersion binds, as it does a large adsorbed molecule, far too high. The methods' agreement is therefore also counted without it."], "members": [{"member": "at two bonded surface atoms (bare In and bare P)", "note": "Its own record lists a doubt.", "r²SCAN+rVV10": 1.92, "HSE06-D3(BJ)": 2.0, "rev-vdW-DF2": 1.78, "RPBE": 1.84}, {"member": "at two top atoms that face each other across a trough (bare In and bare P)", "note": "Its reaction energy is for the product in which Sb(CH₃)₂ goes to the In atom and CH₃ to the P atom, and its other values are for a path on which Sb(CH₃)₂ goes to the P atom and CH₃ to the In atom.", "r²SCAN+rVV10": 1.16, "HSE06-D3(BJ)": 1.19, "rev-vdW-DF2": 1.06, "RPBE": 1.42}], "agreement": {"margin": 0.03, "all methods but RPBE": {"on_each_member's_sign": {"agree": 2, "disagree": 0}, "on_each_pair's_order": {"agree": 1, "disagree": 0}}, "all methods": {"on_each_member's_sign": {"agree": 2, "disagree": 0}, "on_each_pair's_order": {"agree": 1, "disagree": 0}}, "HSE06-D3(BJ) against r²SCAN+rVV10": {"on_each_member's_sign": {"agree": 2, "disagree": 0}, "on_each_pair's_order": {"agree": 1, "disagree": 0}, "mean_difference": 0.055, "mean_absolute_difference_as_percent_of_the_mean_size": 3.6, "mean_absolute_difference_in_changes_between_members_as_percent_of_their_mean_size": 6.6}, "rev-vdW-DF2 against r²SCAN+rVV10": {"on_each_member's_sign": {"agree": 2, "disagree": 0}, "on_each_pair's_order": {"agree": 1, "disagree": 0}, "mean_difference": -0.12, "mean_absolute_difference_as_percent_of_the_mean_size": 7.8, "mean_absolute_difference_in_changes_between_members_as_percent_of_their_mean_size": 5.3}, "RPBE against r²SCAN+rVV10": {"on_each_member's_sign": {"agree": 2, "disagree": 0}, "on_each_pair's_order": {"agree": 1, "disagree": 0}, "mean_difference": 0.09, "mean_absolute_difference_as_percent_of_the_mean_size": 11.0, "mean_absolute_difference_in_changes_between_members_as_percent_of_their_mean_size": 44.7}}}, {"quantity": "the largest rise on the whole way from the reactants to the products, any desorption included, in eV", "methods_and_checks": ["Plane-wave PAW DFT on slabs in VASP 6.6.1, with no zero-point terms. A learned potential proposed the structures, r²SCAN+rVV10 converged them, and any other method is a single point on those. This sort of step missed our check against measurements. Against 3 measured activation energies of hydrides' and HCl's sticking on Si(001) and Ge(001), with zero-point terms added and the lowest of our mechanisms for each, r²SCAN+rVV10 was off by 0.33 eV on average (98% of their mean size), and too low in each. On the same structures the error was 0.26 eV (77%) in HSE06-D3(BJ), 0.21 eV (62%) in rev-vdW-DF2, 0.19 eV (57%) in RPBE. An apparent activation energy of sticking is only a rough measure of the saddle's energy from the gas. These checks, and any counts of repeated searches, are from calculations in our DFT code, another code. On our DFT code's structures for 81 cases, VASP's barriers and energies differed from that code's by a mean 0.016 eV in r²SCAN+rVV10 (1.4% of their mean size), by 0.009 eV or less in HSE06-D3(BJ) and RPBE (under 1%), and by 0.031 eV in rev-vdW-DF2 (3%). In the 38 quickest of 64 cases that were repeated whole, r²SCAN+rVV10's values differed by a median 0.013 eV (1%). But three of those searches ended with another path or site, and had values up to fourfold, or 1.5 eV, apart. RPBE has no dispersion term, so can put a state that dispersion binds, as it does a large adsorbed molecule, far too high. The methods' agreement is therefore also counted without it."], "members": [{"member": "at two bonded surface atoms (bare In and bare P)", "note": "Its own record lists a doubt.", "r²SCAN+rVV10": 1.92, "HSE06-D3(BJ)": 2.0, "rev-vdW-DF2": 1.78, "RPBE": 1.84}, {"member": "at two top atoms that face each other across a trough (bare In and bare P)", "note": "Its reaction energy is for the product in which Sb(CH₃)₂ goes to the In atom and CH₃ to the P atom, and its other values are for a path on which Sb(CH₃)₂ goes to the P atom and CH₃ to the In atom.", "r²SCAN+rVV10": 1.16, "HSE06-D3(BJ)": 1.19, "rev-vdW-DF2": 1.06, "RPBE": 1.42}], "agreement": {"margin": 0.03, "all methods but RPBE": {"on_each_member's_sign": {"agree": 2, "disagree": 0}, "on_each_pair's_order": {"agree": 1, "disagree": 0}}, "all methods": {"on_each_member's_sign": {"agree": 2, "disagree": 0}, "on_each_pair's_order": {"agree": 1, "disagree": 0}}, "HSE06-D3(BJ) against r²SCAN+rVV10": {"on_each_member's_sign": {"agree": 2, "disagree": 0}, "on_each_pair's_order": {"agree": 1, "disagree": 0}, "mean_difference": 0.055, "mean_absolute_difference_as_percent_of_the_mean_size": 3.6, "mean_absolute_difference_in_changes_between_members_as_percent_of_their_mean_size": 6.6}, "rev-vdW-DF2 against r²SCAN+rVV10": {"on_each_member's_sign": {"agree": 2, "disagree": 0}, "on_each_pair's_order": {"agree": 1, "disagree": 0}, "mean_difference": -0.12, "mean_absolute_difference_as_percent_of_the_mean_size": 7.8, "mean_absolute_difference_in_changes_between_members_as_percent_of_their_mean_size": 5.3}, "RPBE against r²SCAN+rVV10": {"on_each_member's_sign": {"agree": 2, "disagree": 0}, "on_each_pair's_order": {"agree": 1, "disagree": 0}, "mean_difference": 0.09, "mean_absolute_difference_as_percent_of_the_mean_size": 11.0, "mean_absolute_difference_in_changes_between_members_as_percent_of_their_mean_size": 44.7}}}, {"quantity": "the saddle's energy from the gas, in eV", "methods_and_checks": ["Plane-wave PAW DFT on slabs in VASP 6.6.1, with no zero-point terms. A learned potential proposed the structures, r²SCAN+rVV10 converged them, and any other method is a single point on those. This sort of step missed our check against measurements. Against 3 measured activation energies of hydrides' and HCl's sticking on Si(001) and Ge(001), with zero-point terms added and the lowest of our mechanisms for each, r²SCAN+rVV10 was off by 0.33 eV on average (98% of their mean size), and too low in each. On the same structures the error was 0.26 eV (77%) in HSE06-D3(BJ), 0.21 eV (62%) in rev-vdW-DF2, 0.19 eV (57%) in RPBE. An apparent activation energy of sticking is only a rough measure of the saddle's energy from the gas. These checks, and any counts of repeated searches, are from calculations in our DFT code, another code. On our DFT code's structures for 81 cases, VASP's barriers and energies differed from that code's by a mean 0.016 eV in r²SCAN+rVV10 (1.4% of their mean size), by 0.009 eV or less in HSE06-D3(BJ) and RPBE (under 1%), and by 0.031 eV in rev-vdW-DF2 (3%). In the 38 quickest of 64 cases that were repeated whole, r²SCAN+rVV10's values differed by a median 0.013 eV (1%). But three of those searches ended with another path or site, and had values up to fourfold, or 1.5 eV, apart. RPBE has no dispersion term, so can put a state that dispersion binds, as it does a large adsorbed molecule, far too high. The methods' agreement is therefore also counted without it."], "members": [{"member": "at two bonded surface atoms (bare In and bare P)", "note": "Its own record lists a doubt.", "r²SCAN+rVV10": 0.81, "HSE06-D3(BJ)": 0.64, "rev-vdW-DF2": 0.8, "RPBE": 1.63}, {"member": "at two top atoms that face each other across a trough (bare In and bare P)", "note": "Its reaction energy is for the product in which Sb(CH₃)₂ goes to the In atom and CH₃ to the P atom, and its other values are for a path on which Sb(CH₃)₂ goes to the P atom and CH₃ to the In atom.", "r²SCAN+rVV10": 0.05, "HSE06-D3(BJ)": -0.17, "rev-vdW-DF2": 0.07, "RPBE": 1.2}], "agreement": {"margin": 0.03, "all methods but RPBE": {"on_each_member's_sign": {"agree": 1, "disagree": 1}, "on_each_pair's_order": {"agree": 1, "disagree": 0}}, "all methods": {"on_each_member's_sign": {"agree": 1, "disagree": 1}, "on_each_pair's_order": {"agree": 1, "disagree": 0}}, "HSE06-D3(BJ) against r²SCAN+rVV10": {"on_each_member's_sign": {"agree": 1, "disagree": 1}, "on_each_pair's_order": {"agree": 1, "disagree": 0}, "mean_difference": -0.195, "mean_absolute_difference_as_percent_of_the_mean_size": 45.3, "mean_absolute_difference_in_changes_between_members_as_percent_of_their_mean_size": 6.6}, "rev-vdW-DF2 against r²SCAN+rVV10": {"on_each_member's_sign": {"agree": 2, "disagree": 0}, "on_each_pair's_order": {"agree": 1, "disagree": 0}, "mean_difference": 0.005, "mean_absolute_difference_as_percent_of_the_mean_size": 3.5, "mean_absolute_difference_in_changes_between_members_as_percent_of_their_mean_size": 3.9}, "RPBE against r²SCAN+rVV10": {"on_each_member's_sign": {"agree": 2, "disagree": 0}, "on_each_pair's_order": {"agree": 1, "disagree": 0}, "mean_difference": 0.985, "mean_absolute_difference_as_percent_of_the_mean_size": 229.1, "mean_absolute_difference_in_changes_between_members_as_percent_of_their_mean_size": 43.4}}}, {"quantity": "the adsorption energy, in eV", "methods_and_checks": ["Plane-wave PAW DFT on slabs in VASP 6.6.1, with no zero-point terms. A learned potential proposed the structures, r²SCAN+rVV10 converged them, and any other method is a single point on those. This sort of step missed our check against measurements. Against 3 measured activation energies of hydrides' and HCl's sticking on Si(001) and Ge(001), with zero-point terms added and the lowest of our mechanisms for each, r²SCAN+rVV10 was off by 0.33 eV on average (98% of their mean size), and too low in each. On the same structures the error was 0.26 eV (77%) in HSE06-D3(BJ), 0.21 eV (62%) in rev-vdW-DF2, 0.19 eV (57%) in RPBE. An apparent activation energy of sticking is only a rough measure of the saddle's energy from the gas. These checks, and any counts of repeated searches, are from calculations in our DFT code, another code. On our DFT code's structures for 81 cases, VASP's barriers and energies differed from that code's by a mean 0.016 eV in r²SCAN+rVV10 (1.4% of their mean size), by 0.009 eV or less in HSE06-D3(BJ) and RPBE (under 1%), and by 0.031 eV in rev-vdW-DF2 (3%). In the 38 quickest of 64 cases that were repeated whole, r²SCAN+rVV10's values differed by a median 0.013 eV (1%). But three of those searches ended with another path or site, and had values up to fourfold, or 1.5 eV, apart. RPBE has no dispersion term, so can put a state that dispersion binds, as it does a large adsorbed molecule, far too high. The methods' agreement is therefore also counted without it."], "members": [{"member": "at two bonded surface atoms (bare In and bare P)", "note": "Its own record lists a doubt.", "r²SCAN+rVV10": -1.11, "HSE06-D3(BJ)": -1.36, "rev-vdW-DF2": -0.98, "RPBE": -0.21}, {"member": "at two top atoms that face each other across a trough (bare In and bare P)", "note": "Its reaction energy is for the product in which Sb(CH₃)₂ goes to the In atom and CH₃ to the P atom, and its other values are for a path on which Sb(CH₃)₂ goes to the P atom and CH₃ to the In atom.", "r²SCAN+rVV10": -1.11, "HSE06-D3(BJ)": -1.36, "rev-vdW-DF2": -0.98, "RPBE": -0.22}], "agreement": {"margin": 0.03, "all methods but RPBE": {"on_each_member's_sign": {"agree": 2, "disagree": 0}, "on_each_pair's_order": {"agree": 0, "disagree": 0, "too_close_to_tell": 1}}, "all methods": {"on_each_member's_sign": {"agree": 2, "disagree": 0}, "on_each_pair's_order": {"agree": 0, "disagree": 0, "too_close_to_tell": 1}}, "HSE06-D3(BJ) against r²SCAN+rVV10": {"on_each_member's_sign": {"agree": 2, "disagree": 0}, "on_each_pair's_order": {"agree": 0, "disagree": 0, "too_close_to_tell": 1}, "mean_difference": -0.25, "mean_absolute_difference_as_percent_of_the_mean_size": 22.5, "mean_absolute_difference_in_changes_between_members_as_percent_of_their_mean_size": null}, "rev-vdW-DF2 against r²SCAN+rVV10": {"on_each_member's_sign": {"agree": 2, "disagree": 0}, "on_each_pair's_order": {"agree": 0, "disagree": 0, "too_close_to_tell": 1}, "mean_difference": 0.13, "mean_absolute_difference_as_percent_of_the_mean_size": 11.7, "mean_absolute_difference_in_changes_between_members_as_percent_of_their_mean_size": null}, "RPBE against r²SCAN+rVV10": {"on_each_member's_sign": {"agree": 2, "disagree": 0}, "on_each_pair's_order": {"agree": 0, "disagree": 0, "too_close_to_tell": 1}, "mean_difference": 0.895, "mean_absolute_difference_as_percent_of_the_mean_size": 80.6, "mean_absolute_difference_in_changes_between_members_as_percent_of_their_mean_size": null}}}, {"quantity": "the reaction energy, in eV", "methods_and_checks": ["Plane-wave PAW DFT on slabs in VASP 6.6.1, with no zero-point terms. A learned potential proposed the structures, r²SCAN+rVV10 converged them, and any other method is a single point on those. This sort of step missed our check against measurements. Against 3 measured activation energies of hydrides' and HCl's sticking on Si(001) and Ge(001), with zero-point terms added and the lowest of our mechanisms for each, r²SCAN+rVV10 was off by 0.33 eV on average (98% of their mean size), and too low in each. On the same structures the error was 0.26 eV (77%) in HSE06-D3(BJ), 0.21 eV (62%) in rev-vdW-DF2, 0.19 eV (57%) in RPBE. An apparent activation energy of sticking is only a rough measure of the saddle's energy from the gas. These checks, and any counts of repeated searches, are from calculations in our DFT code, another code. On our DFT code's structures for 81 cases, VASP's barriers and energies differed from that code's by a mean 0.016 eV in r²SCAN+rVV10 (1.4% of their mean size), by 0.009 eV or less in HSE06-D3(BJ) and RPBE (under 1%), and by 0.031 eV in rev-vdW-DF2 (3%). In the 38 quickest of 64 cases that were repeated whole, r²SCAN+rVV10's values differed by a median 0.013 eV (1%). But three of those searches ended with another path or site, and had values up to fourfold, or 1.5 eV, apart. RPBE has no dispersion term, so can put a state that dispersion binds, as it does a large adsorbed molecule, far too high. The methods' agreement is therefore also counted without it."], "members": [{"member": "at two bonded surface atoms (bare In and bare P)", "note": "Its own record lists a doubt.", "r²SCAN+rVV10": -1.33, "HSE06-D3(BJ)": -1.65, "rev-vdW-DF2": -1.23, "RPBE": -0.25}, {"member": "at two top atoms that face each other across a trough (bare In and bare P)", "note": "Its reaction energy is for the product in which Sb(CH₃)₂ goes to the In atom and CH₃ to the P atom, and its other values are for a path on which Sb(CH₃)₂ goes to the P atom and CH₃ to the In atom.", "r²SCAN+rVV10": -0.9, "HSE06-D3(BJ)": -1.17, "rev-vdW-DF2": -0.86, "RPBE": 0.12}], "agreement": {"margin": 0.03, "all methods but RPBE": {"on_each_member's_sign": {"agree": 2, "disagree": 0}, "on_each_pair's_order": {"agree": 1, "disagree": 0}}, "all methods": {"on_each_member's_sign": {"agree": 1, "disagree": 1}, "on_each_pair's_order": {"agree": 1, "disagree": 0}}, "HSE06-D3(BJ) against r²SCAN+rVV10": {"on_each_member's_sign": {"agree": 2, "disagree": 0}, "on_each_pair's_order": {"agree": 1, "disagree": 0}, "mean_difference": -0.295, "mean_absolute_difference_as_percent_of_the_mean_size": 26.5, "mean_absolute_difference_in_changes_between_members_as_percent_of_their_mean_size": 11.6}, "rev-vdW-DF2 against r²SCAN+rVV10": {"on_each_member's_sign": {"agree": 2, "disagree": 0}, "on_each_pair's_order": {"agree": 1, "disagree": 0}, "mean_difference": 0.07, "mean_absolute_difference_as_percent_of_the_mean_size": 6.3, "mean_absolute_difference_in_changes_between_members_as_percent_of_their_mean_size": 14.0}, "RPBE against r²SCAN+rVV10": {"on_each_member's_sign": {"agree": 1, "disagree": 1}, "on_each_pair's_order": {"agree": 1, "disagree": 0}, "mean_difference": 1.05, "mean_absolute_difference_as_percent_of_the_mean_size": 94.2, "mean_absolute_difference_in_changes_between_members_as_percent_of_their_mean_size": 14.0}}}]}